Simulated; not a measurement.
{"formula": "SrLa2Pd2", "space_group": "P4/mbm", "property": "orbital make-up of the electronic states", "method": {"name": "r²SCAN, with Löwdin's projections of the states", "program": "our DFT code", "known_error": "In our tests on 61 crystals, our DFT code and VASP agreed within 0.05 eV on a centre and 1 point on a share nine times in ten, but another choice of orbitals often changes a share by 10 to 60% of itself, and typically moves a centre by 0.1 eV, or by 0.3 for an early metal's d and 0.7 for a metal's p."}, "notes": ["Our DFT code projects the states on free atoms' orbitals, made orthogonal by Löwdin's method, and our own script averages over energy, so counts and shares are approximate.", "A shell's centre is the mean energy of the middle 80% of its filled states, over all its element's atoms, and its marks are the means around their 10% and 90% points. Its count includes its share of the bonds, so a formally empty shell has one too.", "Energies are from the Fermi level, and states are counted down to −12 eV, or −17 for La 5d. A shell may have gaps between its marks, so its centre is a mean and needn't be a level. Weight in a distant band can pull a mark far out, and the centre too.", "Densities of states are of both spins, and are converged to about 5%, except beside narrow peaks and in dips. Those at the Fermi level are averaged over about 0.1 eV, so beside a steep edge they take in its tail.", "The rest of the states lies in shells that aren't named, such as most elements' outer s, or in no orbital, as between the atoms. Most metals' empty p shells aren't projected on, so their neighbours' counts and shares take in part of that weight.", "The empty d shell of Sr is projected on for the shares, and not for the counts.", "The d shells of Sr and La are wide enough to take in part of the neighbours' states, so their weight in the filled states and at the Fermi level can be too high.", "The f shell of La is empty in the free atom, so its count is mixed in from other states, and its weight in the filled states and at the Fermi level depends much on the projection."], "values": {"filled_shells": {"La 5d": {"electrons_per_atom": 2.2, "centre_eV": -1.84, "lower_mark_eV": -3.7, "upper_mark_eV": -0.2}, "La 4f": {"electrons_per_atom": 0.1, "centre_eV": -1.96, "lower_mark_eV": -3.6, "upper_mark_eV": -0.1}, "Pd 4d": {"electrons_per_atom": 9.3, "centre_eV": -3.24, "lower_mark_eV": -3.8, "upper_mark_eV": -2.6}}, "states_at_the_fermi_level_per_eV_per_atom": 0.8, "mean_states_per_eV_per_atom_in_ranges_from_the_fermi_level": {"−1.5 to 0 eV": 0.53, "−0.3 to 0 eV": 0.73, "0 to 0.3 eV": 0.92, "0 to 1.5 eV": 1.37}, "shares_at_the_fermi_level_percent": {"La 5d": 54, "Sr 4d": 19, "La 4f": 6, "Pd 4d": 5, "the rest": 16}, "states_at_the_fermi_level_per_eV_per_atom_of_its_element": {"Sr 4d": 0.74, "La 5d": 1.08, "La 4f": 0.12, "Pd 4d": 0.1}}, "structure": {"cell": {"a": 8.212, "c": 4.206}, "sites": [["Sr", "2a", 0, 0, 0], ["La", "4h", 0.1572, 0.6572, 0.5], ["Pd", "4g", 0.3711, 0.8711, 0]], "relaxed_in": "r²SCAN", "starting_structure": "a calculated one from the Alexandria database"}, "ground_state": {"method": "r²SCAN", "program": "our DFT code", "energy_above_hull_meV_per_atom": 84, "magnetic_order": "none"}, "notes_on_the_results": {"notes": ["Within 1.5 eV of the Fermi level the density of states, per eV and atom and averaged over about 0.1 eV, is highest (2.25) at the upper end of that range. Within 1.5 eV of the Fermi level it is lowest (0.24) at the lower end of that range."]}, "run_times": {"this_property": ["Our DFT code, r²SCAN single point with density of states, 2 runs (10 atoms, 225 k-points, 1,024-point k-mesh for the density of states): 25 to 27 s each on 16 vCPUs (AMD EPYC).", "Of these, the runs added for the analysis of the shells (methods run: r²SCAN) used 6.7 vCPU-minutes.", "Of these, the runs added for the analysis of the Fermi level (methods run: r²SCAN) used 7.2 vCPU-minutes.", "A calculation may also rest on runs that weren't added for it."]}}